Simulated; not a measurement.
{"formula": "Ag5(PO4)F2", "space_group": "Amm2", "property": "effective masses", "method": {"name": "r²SCAN without spin–orbit coupling or phonons, as the bare bands' conductivity masses, averaged over each edge's carriers at 300 K", "program": "The DFT code and BoltzTraP2 26.3.1"}, "notes": ["A carrier's mass is the harmonic mean over directions.", "The distance to the next band is the least at one k-point, among the states within 0.1 eV of the edge.", "Coordinates of k are in the reciprocal axes of the conventional cell.", "The remaining notes are on the crystal's structure and ground state.", "r²SCAN puts Cu's and Ag's filled d levels too high, so such a compound's gap is typically 0.8 to 1.5 eV too narrow, and can close."], "caution": "Some of these results are doubtful; see the notes after them.", "values": {"electron_mass_mₑ": 0.45, "electron_masses_by_direction_mₑ": {"along a": 0.34, "along c": 0.5, "along b": 0.6}, "electron_density_of_states_mass_mₑ": 0.46, "effective_density_of_conduction_states_at_300_K_per_cm3": 7.8e+18, "conduction_bottom_at": "Γ", "distance_to_the_next_conduction_band_eV": 3.5, "hole_mass_mₑ": 1.8, "hole_masses_by_direction_mₑ": {"along a": 0.81, "along c": 2.5, "along b": 18}, "hole_density_of_states_mass_mₑ": 5.5, "effective_density_of_valence_states_at_300_K_per_cm3": 3.2e+20, "valence_top_at": "near k = (0.5, 0, 0.6)", "distance_to_the_next_valence_band_eV": 0.37}, "structure": {"cell": {"a": 6.813, "b": 8.849, "c": 5.519}, "sites": [["Ag", "2a", 0, 0, 0], ["Ag", "8f", 0.2594, 0.1649, 0.3934], ["P", "2b", 0.5, 0, 0.8863], ["O", "4c", 0.3182, 0, 0.0546], ["O", "4e", 0.5, 0.1438, 0.7273], ["F", "4d", 0, 0.1886, 0.6669]], "relaxed_in": "r²SCAN", "starting_structure": "a calculated one, made by putting other elements into a structure from the Materials Project or the Crystallography Open Database and relaxing it with the learned potential PET-OMat"}, "ground_state": {"method": "r²SCAN", "program": "dft", "energy_above_hull_meV_per_atom": 22, "magnetic_order": "none"}, "notes_on_the_results": {"notes": ["The gap of these bands, 0.38 eV, is well under HSE06's with spin–orbit coupling, 1.48, so their edges may be other states than the real ones, or have other shapes.", "The remaining notes are on the crystal's structure and ground state.", "The crystal's relaxation moved far from the starting structure."], "on_the_method": {"known_error": "These bands' gap is far from HSE06's, which our tests don't cover, and a light band's mass can then be off by a factor of two or more."}}, "run_times": {"this_property": ["r²SCAN single point with band energies, 3 runs (12 atoms, 144 k-points): from 15 s (bands at 1 k-point) to 27 s (bands at 63 k-points) on 4 vCPUs (AMD EPYC), summing to 62 s.", "r²SCAN single point with band energies, 4 runs (12 atoms, 144 k-points): from 18 s (bands at 290 k-points) to 26 s (bands at 320 k-points) on 16 vCPUs (AMD EPYC), summing to 87 s.", "BoltzTraP2, band interpolation and Boltzmann transport (12 atoms, 3 bands, 625 irreducible k-points): 29 s on 4 vCPUs (AMD EPYC).", "Together these used 29 vCPU-minutes."]}}